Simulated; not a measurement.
{"formula": "Fe2PtCu", "space_group": "P4/mmm", "property": "Bader charges", "method": {"name": "r²SCAN, with Bader's analysis of the density", "program": "our DFT code", "known_error": "In our tests on over 100 crystals, our DFT code's and VASP's mean charges of an element differed by 0.01 e in the median, and by about 0.3 e at most, in perchlorates, where our DFT code's match a calculation with all the electrons."}, "notes": ["A Bader charge is not an oxidation state: in a salt it's usually smaller, and in an alloy it also counts how the atoms share the space.", "Our own script averages the atoms' charges, and gives any maximum of the density on a bond between two like atoms of a non-metal or metalloid to those atoms.", "Electrons between the atoms, as in an electride, count as an atom's unless the density has a maximum there.", "The values leave out spin–orbit coupling.", "The remaining notes are on the crystal's structure and ground state.", "r²SCAN puts the magnetic metals Cr, Fe and Co too low in energy beside many of their compounds, so one that has been made can seem unstable, most of all where that element is among its competing phases.", "r²SCAN can give a metal moments that are too large, or that the real one lacks, and can choose the wrong order."], "structure": {"cell": {"a": 3.651, "c": 3.853}, "sites": [["Fe", "2e", 0, 0.5, 0.5], ["Pt", "1a", 0, 0, 0], ["Cu", "1c", 0.5, 0.5, 0]], "relaxed_in": "r²SCAN", "starting_structure": "a calculated one from the Alexandria database"}, "values": {"mean_charges_e": {"Fe": 0.52, "Pt": -1.07, "Cu": 0.03}, "mean_basin_volumes_Å3": {"Fe": 10.8, "Pt": 18.6, "Cu": 11.2}}, "ground_state": {"method": "r²SCAN", "program": "our DFT code", "energy_above_hull_meV_per_atom": 27, "magnetic_order": "ferromagnetic"}, "run_times": {"this_property": ["Our DFT code, r²SCAN single point with Bader charges (4 atoms, 3,888 k-points, spin-polarised): 90 s on 4 vCPUs (AMD EPYC)."]}}